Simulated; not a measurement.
{"formula": "CuAlO2", "space_group": "P6_3/mmc", "property": "point defect", "of": {"defect": "C on O's site"}, "method": {"name": "HSE06 supercell at one k-point, with the atoms held where r²SCAN left them after a search in PBEsol, and corrected for its size", "program": "VASP 6.6.1, with our DFT code for the band gap and the permittivities, and pydefect 0.10.1 for the correction", "known_error": "Only two deep acceptors' levels were checked, which were 0.06 and 0.13 eV deeper than measured."}, "notes": ["Charges from +2 to −2 were calculated, in a supercell of 96 atoms whose images lie 9.9 Å apart. There, at one mean-value k-point, away from Γ, VASP relaxed 15 defect structures with PBEsol, and then, with r²SCAN, the best at each charge that the defect held. A relaxation stops, often at its first step in the second functional, once it is predicted to gain under 4 meV more in the first or 8 meV in the second, and that gain is counted. One that runs out of steps may have up to 50 meV left. The size correction (after Kumagai and Oba) uses a static permittivity of 6.7 to 10.2 by axis.", "Each charge's spin was chosen at a k-point that splits degenerate levels, and in PBEsol unless another came close there, so a higher one may be the true one. Only the nearest neighbours are listed, so longer bonds may be left out.", "The remaining notes are on the crystal's structure and ground state.", "r²SCAN puts Cu's and Ag's filled d levels too high, so such a compound's gap is typically 0.8 to 1.5 eV too narrow, and can close."], "caution": "Some of these results are doubtful; see the notes after them.", "structure": {"cell": {"a": 2.845, "c": 11.295}, "sites": [["Cu", "2c", "1/3", "2/3", 0.25], ["Al", "2a", 0, 0, 0], ["O", "4f", "1/3", "2/3", 0.0853]], "relaxed_in": "r²SCAN", "starting_structure": "a measured one from the Crystallography Open Database"}, "values": {"host_band_gap_eV": 3.49, "stable_charges": [1, 0, -1, -2], "transition_levels": [{"charges": "+1/0", "above_valence_band_eV": 0.33, "below_conduction_band_eV": 3.16}, {"charges": "0/-1", "above_valence_band_eV": 1.71, "below_conduction_band_eV": 1.79}, {"charges": "-1/-2", "above_valence_band_eV": 2.49, "below_conduction_band_eV": 1.0}]}, "ground_state": {"method": "r²SCAN", "program": "our DFT code", "energy_above_hull_meV_per_atom": 0, "magnetic_order": "none"}, "notes_on_the_results": {"notes": ["VASP then ran HSE06 on five of the defect's structures and on the perfect cell, with the atoms held. Those are the states that were stable in r²SCAN or might become so, and the hybrid hasn't tested any other charge. The valence-band top is the perfect cell's highest level, moved by r²SCAN's step from its k-point to the true top, and the gap of 3.5 eV is HSE06's by our DFT code.", "As the Fermi level rises through the gap, the defect's charge goes from +1 to 0, then −1, then −2. (+1/0) lies 0.33 eV above the valence-band top and 3.16 eV below the conduction-band bottom. (0/−1) lies 1.71 eV above the valence-band top and 1.79 eV below the conduction-band bottom. (−1/−2) lies 2.49 eV above the valence-band top and 1.00 eV below the conduction-band bottom.", "Counting from the valence-band top, the study from r²SCAN's energies, in the same gap, has (0/−1) at 1.88 eV; (−1/−2) at 2.64 eV.", "At a charge of −2, it has 1 Cu at 1.76 Å and 3 Al at 1.95 Å, where O had 1 Cu at 1.86 Å and 3 Al at 1.90 Å. At a charge of −1, with one unpaired electron and 49% of the atoms' spin on one C, it has 1 Cu at 1.76 Å and 3 Al at 1.98 to 2.05 Å, where O had 1 Cu at 1.86 Å and 3 Al at 1.90 Å. At a charge of 0, with two unpaired electrons and 54% of the atoms' spin on one C, it has 1 Cu at 1.74 Å and 3 Al at 2.11 Å, where O had 1 Cu at 1.86 Å and 3 Al at 1.90 Å, and lies 0.3 Å off the site. At a charge of +1, with three unpaired electrons and 49% of the atoms' spin on one C and one Cu, it has 1 Cu at 1.74 Å and 3 Al at 2.12 Å, where O had 1 Cu at 1.86 Å and 3 Al at 1.90 Å, and lies 0.3 Å off the site.", "HSE06 often makes so wide a gap too narrow, by a few tenths of an eV or, in the widest, by over 2 eV, so levels may lie further from one edge or both than is given, and one just inside the true gap may be missed."]}, "run_times": {"this_property": ["Our DFT code, r²SCAN single point (8 atoms, 128 k-points): 3 s on 4 vCPUs (AMD EPYC 9R45).", "Our DFT code, HSE06 single point with band energies (8 atoms, 128 k-points, bands at 4 k-points): 19 s on 16 vCPUs (Intel Xeon).", "Our DFT code, r²SCAN single point with band energies (8 atoms, 300 k-points, bands at 4 k-points): 5 s on 4 vCPUs (Intel Xeon 6975P-C).", "Our DFT code, r²SCAN DFPT Γ-point phonons, permittivity and Born charges with their ground state (8 atoms, 300 k-points, further k-points of its own for the field's response): 28 s on 4 vCPUs (AMD EPYC 9R45).", "pydefect, finite-size charge corrections, 24 runs: 2 to 6 s each on 4 vCPUs (AMD EPYC), summing to 73 s.", "Its runs, timed or not, include those on the perfect crystal, and the semilocal search for the defect's structures."]}}